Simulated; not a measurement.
{"formula": "K3ZrS3", "space_group": "C2/m", "property": "spin–orbit splittings at the band edges", "method": {"name": "r²SCAN with spin–orbit coupling", "program": "dft", "known_error": "In our tests on 11 semiconductors with no atom heavier than tellurium, r²SCAN's split-off energies were typically 5% under the measured ones (in Carrier and Wei, arXiv:cond-mat/0403409), while its gaps are usually too narrow, and its spin splittings have had only one test against measurement (Sakano et al., arXiv:1205.3005)."}, "notes": ["The bands, and so the gap, were made self-consistent with spin–orbit coupling, with no atom moved.", "The crystal has an inversion, which with time reversal keeps every level twofold, so no band's spins are split.", "Coordinates of k are in the reciprocal axes of the conventional cell."], "caution": "The crystal's structure or ground state is in some doubt; see the notes after the results.", "structure": {"cell": {"a": 8.619, "b": 13.035, "c": 7.673, "beta": 101.61}, "sites": [["K", "4g", 0, 0.1722, 0], ["K", "4h", 0, 0.2635, 0.5], ["K", "4i", 0.3889, 0, 0.1425], ["Zr", "4i", 0.1697, 0, 0.6381], ["S", "4i", 0.1027, 0, 0.3034], ["S", "8j", 0.1993, 0.348, 0.2232]], "relaxed_in": "r²SCAN+rVV10", "starting_structure": "a guess, made by putting other elements into a known structure and scaling its cell"}, "values": {"r²SCAN_gap_without_the_coupling_eV": 0.62, "r²SCAN_gap_with_the_coupling_eV": 0.62, "valence_top_at": "zone-boundary point k = (0.5, 0.5, 0)", "conduction_bottom_at": "Γ", "valence_spin_splitting_meV": 0, "valence_spin_splitting_coefficient_α_eV_Å": 0, "conduction_spin_splitting_meV": 0, "conduction_spin_splitting_coefficient_α_eV_Å": 0}, "ground_state": {"method": "r²SCAN+rVV10", "program": "dft", "energy_above_hull_meV_per_atom": 56, "magnetic_order": "none"}, "notes_on_the_results": {"notes": ["Without the coupling, neither edge is a threefold level that lies clear of the other bands, so no split-off energy is given.", "The remaining notes are on the crystal's structure and ground state.", "At its size, the gap in r²SCAN+rVV10 is typically 20 to 40% too narrow, by our tests, and can be under half the real one."]}, "run_times": {"this_property": ["r²SCAN single point (14 atoms, 3×3×3 k-mesh): 12 s on 4 vCPUs (Intel Xeon).", "r²SCAN single point (14 atoms, 96 k-points): 10 s on 16 vCPUs (Intel Xeon).", "r²SCAN single point with band energies, 2 runs (14 atoms, 60 k-points): 7 s (bands at 34 k-points) and 13 s (bands at 95 k-points) on 16 vCPUs (Intel Xeon).", "r²SCAN+SOC single point with band energies (14 atoms, 36 k-points, with a search for the band edges over many further k-points): 38 s on 16 vCPUs (Intel Xeon).", "Together these used 19 vCPU-minutes."]}}